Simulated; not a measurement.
{"formula": "Tl3SbS4", "space_group": "P-1", "property": "infrared spectrum", "method": {"name": "r²SCAN+rVV10, from the harmonic vibrations at Γ and the Born charges, with the response to a field in r²SCAN", "program": "dft", "known_error": "In our tests of r²SCAN on 200 measured infrared and Raman lines of 41 crystals, half of the frequencies were within 1.6% and nine in ten within 7%, soft ones worst, but no intensity was compared with a measurement."}, "notes": ["By symmetry, the optical modes are 24Ag, seen in Raman spectra alone; and 21Au, seen in infrared spectra alone.", "Only a few kinds of bond are examined in naming a mode's motion, so it may also stretch others.", "The lines are at their harmonic, transverse frequencies. Stability away from Γ wasn't calculated. Intensities are areas, averaged over directions and for a mole of the formula as it's written. A relative one has the largest as 100, and is null where symmetry forbids the line. Only the main shares of the kinetic energy are given.", "The values leave out spin–orbit coupling.", "The remaining notes are on the crystal's structure and ground state.", "A measured crystal that otherwise matches it is reported with a distortion to a lower symmetry, which the calculated one lacks.", "The gap in r²SCAN+rVV10 is typically 20 to 30% too narrow, by our tests."], "structure": {"cell": {"a": 6.261, "b": 6.353, "c": 11.623, "alpha": 94.55, "beta": 98.6, "gamma": 103.88}, "sites": [["Tl", "2i", 0.0409, 0.0566, 0.2875], ["Tl", "2i", 0.2281, 0.7766, 0.006], ["Tl", "2i", 0.291, 0.7611, 0.4867], ["Sb", "2i", 0.442, 0.4784, 0.7567], ["S", "2i", 0.1866, 0.5456, 0.2289], ["S", "2i", 0.2444, 0.3135, 0.5683], ["S", "2i", 0.2816, 0.2978, 0.9037], ["S", "2i", 0.4433, 0.8485, 0.7732]], "relaxed_in": "r²SCAN+rVV10", "starting_structure": "a measured one from the Crystallography Open Database"}, "values": {"infrared_active_lines": 21, "strongest_line_cm-1": 154, "its_intensity_km_per_mol": 377, "total_intensity_km_per_mol": 2492, "highest_polar_longitudinal_frequency_cm-1": 382, "lines": [{"frequency_cm-1": 21, "symmetry": "Au", "relative_intensity": 1, "raman_active": false, "kinetic_energy": "Tl 97%"}, {"frequency_cm-1": 23, "symmetry": "Ag", "relative_intensity": null, "raman_active": true, "kinetic_energy": "Tl 84%"}, {"frequency_cm-1": 24, "symmetry": "Ag", "relative_intensity": null, "raman_active": true, "kinetic_energy": "Tl 71%, Sb 16%"}, {"frequency_cm-1": 29, "symmetry": "Au", "relative_intensity": 2, "raman_active": false, "kinetic_energy": "Tl 84%"}, {"frequency_cm-1": 32, "symmetry": "Ag", "relative_intensity": null, "raman_active": true, "kinetic_energy": "Tl 81%"}, {"frequency_cm-1": 34, "symmetry": "Ag", "relative_intensity": null, "raman_active": true, "kinetic_energy": "Tl 88%"}, {"frequency_cm-1": 35, "symmetry": "Au", "relative_intensity": 5, "raman_active": false, "kinetic_energy": "Tl 91%"}, {"frequency_cm-1": 38, "symmetry": "Ag", "relative_intensity": null, "raman_active": true, "kinetic_energy": "Tl 95%"}, {"frequency_cm-1": 38, "symmetry": "Au", "relative_intensity": 0, "raman_active": false, "kinetic_energy": "Tl 95%"}, {"frequency_cm-1": 42, "symmetry": "Ag", "relative_intensity": null, "raman_active": true, "kinetic_energy": "Tl 95%"}, {"frequency_cm-1": 43, "symmetry": "Ag", "relative_intensity": null, "raman_active": true, "kinetic_energy": "Tl 91%"}, {"frequency_cm-1": 46, "symmetry": "Ag", "relative_intensity": null, "raman_active": true, "kinetic_energy": "Tl 93%"}, {"frequency_cm-1": 49, "symmetry": "Au", "relative_intensity": 4, "raman_active": false, "kinetic_energy": "Tl 84%"}, {"frequency_cm-1": 53, "symmetry": "Ag", "relative_intensity": null, "raman_active": true, "kinetic_energy": "Tl 91%"}, {"frequency_cm-1": 62, "symmetry": "Au", "relative_intensity": 4, "raman_active": false, "kinetic_energy": "Tl 94%"}, {"frequency_cm-1": 64, "symmetry": "Au", "relative_intensity": 31, "raman_active": false, "kinetic_energy": "Tl 40%, Sb 34%, S 25%", "motion": "shifts SbS₄ groups"}, {"frequency_cm-1": 67, "symmetry": "Ag", "relative_intensity": null, "raman_active": true, "kinetic_energy": "Tl 43%, S 29%, Sb 28%"}, {"frequency_cm-1": 67, "symmetry": "Au", "relative_intensity": 45, "raman_active": false, "kinetic_energy": "Tl 43%, Sb 31%, S 26%", "motion": "shifts SbS₄ groups"}, {"frequency_cm-1": 73, "symmetry": "Au", "relative_intensity": 47, "raman_active": false, "kinetic_energy": "Tl 36%, Sb 35%, S 29%", "motion": "shifts SbS₄ groups"}, {"frequency_cm-1": 76, "symmetry": "Ag", "relative_intensity": null, "raman_active": true, "kinetic_energy": "Sb 49%, S 31%, Tl 21%", "motion": "shifts SbS₄ groups"}, {"frequency_cm-1": 82, "symmetry": "Ag", "relative_intensity": null, "raman_active": true, "kinetic_energy": "Sb 49%, S 32%, Tl 20%", "motion": "shifts SbS₄ groups"}, {"frequency_cm-1": 98, "symmetry": "Ag", "relative_intensity": null, "raman_active": true, "kinetic_energy": "S 84%", "motion": "turns SbS₄ groups"}, {"frequency_cm-1": 102, "symmetry": "Au", "relative_intensity": 1, "raman_active": false, "kinetic_energy": "S 90%", "motion": "turns SbS₄ groups"}, {"frequency_cm-1": 102, "symmetry": "Ag", "relative_intensity": null, "raman_active": true, "kinetic_energy": "S 84%", "motion": "turns SbS₄ groups"}, {"frequency_cm-1": 109, "symmetry": "Au", "relative_intensity": 1, "raman_active": false, "kinetic_energy": "S 92%", "motion": "turns SbS₄ groups"}, {"frequency_cm-1": 123, "symmetry": "Au", "relative_intensity": 4, "raman_active": false, "kinetic_energy": "S 97%", "motion": "turns SbS₄ groups"}, {"frequency_cm-1": 143, "symmetry": "Ag", "relative_intensity": null, "raman_active": true, "kinetic_energy": "S 97%", "motion": "turns SbS₄ groups"}, {"frequency_cm-1": 152, "symmetry": "Ag", "relative_intensity": null, "raman_active": true, "kinetic_energy": "S 96%", "motion": "bends SbS₄ groups"}, {"frequency_cm-1": 154, "symmetry": "Au", "relative_intensity": 100, "raman_active": false, "kinetic_energy": "S 80%, Sb 19%", "motion": "bends SbS₄ groups"}, {"frequency_cm-1": 158, "symmetry": "Au", "relative_intensity": 80, "raman_active": false, "kinetic_energy": "S 83%, Sb 16%", "motion": "bends SbS₄ groups"}, {"frequency_cm-1": 161, "symmetry": "Ag", "relative_intensity": null, "raman_active": true, "kinetic_energy": "S 80%, Sb 19%", "motion": "bends SbS₄ groups"}, {"frequency_cm-1": 166, "symmetry": "Ag", "relative_intensity": null, "raman_active": true, "kinetic_energy": "S 87%", "motion": "bends SbS₄ groups"}, {"frequency_cm-1": 169, "symmetry": "Au", "relative_intensity": 43, "raman_active": false, "kinetic_energy": "S 90%", "motion": "bends SbS₄ groups"}, {"frequency_cm-1": 170, "symmetry": "Au", "relative_intensity": 59, "raman_active": false, "kinetic_energy": "S 84%", "motion": "bends SbS₄ groups"}, {"frequency_cm-1": 175, "symmetry": "Au", "relative_intensity": 18, "raman_active": false, "kinetic_energy": "S 96%", "motion": "bends SbS₄ groups"}, {"frequency_cm-1": 180, "symmetry": "Ag", "relative_intensity": null, "raman_active": true, "kinetic_energy": "S 98%", "motion": "bends SbS₄ groups"}, {"frequency_cm-1": 205, "symmetry": "Ag", "relative_intensity": null, "raman_active": true, "kinetic_energy": "S 96%", "motion": "bends SbS₄ groups"}, {"frequency_cm-1": 339, "symmetry": "Au", "relative_intensity": 40, "raman_active": false, "kinetic_energy": "S 88%", "motion": "stretches Sb–S"}, {"frequency_cm-1": 341, "symmetry": "Ag", "relative_intensity": null, "raman_active": true, "kinetic_energy": "S 95%", "motion": "stretches Sb–S"}, {"frequency_cm-1": 353, "symmetry": "Au", "relative_intensity": 35, "raman_active": false, "kinetic_energy": "S 87%", "motion": "stretches Sb–S"}, {"frequency_cm-1": 357, "symmetry": "Ag", "relative_intensity": null, "raman_active": true, "kinetic_energy": "S 77%, Sb 23%", "motion": "stretches Sb–S antisymmetrically"}, {"frequency_cm-1": 362, "symmetry": "Ag", "relative_intensity": null, "raman_active": true, "kinetic_energy": "S 77%, Sb 23%", "motion": "stretches Sb–S antisymmetrically"}, {"frequency_cm-1": 363, "symmetry": "Au", "relative_intensity": 66, "raman_active": false, "kinetic_energy": "S 77%, Sb 23%", "motion": "stretches Sb–S antisymmetrically"}, {"frequency_cm-1": 367, "symmetry": "Ag", "relative_intensity": null, "raman_active": true, "kinetic_energy": "S 77%, Sb 23%", "motion": "stretches Sb–S antisymmetrically"}, {"frequency_cm-1": 369, "symmetry": "Au", "relative_intensity": 75, "raman_active": false, "kinetic_energy": "S 77%, Sb 23%", "motion": "stretches Sb–S antisymmetrically"}]}, "ground_state": {"method": "r²SCAN+rVV10", "program": "dft", "energy_above_hull_meV_per_atom": 0, "magnetic_order": "none"}, "notes_on_the_results": {"notes": ["The Born charges, as means over directions and each element's atoms, are 2.11 for Tl, 3.11 for Sb and −2.36 for S. A line's dipole needn't follow from the mean Born charges, since their principal values run from 1.31 to 2.98 for Tl.", "The remaining notes are on the crystal's structure and ground state.", "The crystal's relaxation began in space group P1 with 16 atoms in the primitive cell, and ended within 0.03 Å of the higher symmetry of space group P-1."]}, "run_times": {"this_property": ["r²SCAN+rVV10 finite-difference Γ-point phonons with their ground state (16 atoms, 40 k-points): 7.8 min on 16 vCPUs (AMD EPYC).", "r²SCAN DFPT permittivity and Born charges with their ground state (16 atoms, 40 k-points, further k-points of its own for the field's response): 90 s on 16 vCPUs (AMD EPYC).", "Together these used 2.5 vCPU-hours."]}}